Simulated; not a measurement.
{"formula": "MgCu4", "space_group": "I4/m", "property": "electric field gradients and quadrupole couplings", "method": {"name": "r²SCAN", "program": "dft", "known_error": "In our tests on 74 crystals, 83 quadrupole couplings of various elements lay typically 10% from the measured ones, and within 25% four times in five, though small ones can be far off."}, "notes": ["The gradients are for atoms at rest. Vzz is the tensor's principal value of largest size. A coupling is the size of eQVzz/h, for the isotope's tabulated quadrupole moment Q (Stone, IAEA, INDC(NDS)-0833, 2021)."], "caution": "Some of these results are doubtful; see the notes after them.", "values": {"sites": {"Mg": {"Vzz_1e21_V_per_m2": -0.2, "asymmetry": 0.0, "isotope": "25Mg", "quadrupole_coupling_size_MHz": 0.961, "highest_NQR_line_MHz": 0.288}, "Cu": {"Vzz_1e21_V_per_m2": 1.26, "asymmetry": 0.98, "isotope": "63Cu", "quadrupole_coupling_size_MHz": 6.71, "highest_NQR_line_MHz": 3.85}}}, "structure": {"cell": {"a": 5.821, "c": 3.724}, "sites": [["Mg", "2a", 0, 0, 0], ["Cu", "8h", 0.1938, 0.4072, 0]], "relaxed_in": "r²SCAN", "starting_structure": "a calculated one from the Alexandria database"}, "ground_state": {"method": "r²SCAN", "program": "dft", "energy_above_hull_meV_per_atom": 53, "magnetic_order": "none"}, "notes_on_the_results": {"notes": ["By Löwdin's projections, Cu's d orbitals hold 9.83 electrons, and dxy + dx²−y² − (dxz + dyz)/2 − dz² is 0.00, with z along the axis of Vzz. These counts move charge from anions to cations, so they compare only between sites with like neighbours, and to about 0.03 electron. A positive imbalance makes Vzz more positive, but uneven p orbitals, which aren't counted, often outweigh it.", "At Mg, a coarser mesh of k-points may change the gradient by up to a quarter, or by 0.04 × 10²¹ V/m² where it is small.", "Where the asymmetry is near 1, Vzz's sign and axis say little."]}, "run_times": {"this_property": ["r²SCAN single point with electric field gradients (5 atoms, 6,000 k-points): 13 s on 16 vCPUs (AMD EPYC).", "r²SCAN single point with electric field gradients (5 atoms, 2,916 k-points): 21 s on 4 vCPUs (AMD EPYC).", "r²SCAN single point (5 atoms, 1,296 k-points): 15 s on 4 vCPUs (AMD EPYC).", "Together these used 5.9 vCPU-minutes."]}}